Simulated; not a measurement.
{"formula": "Sr2MgAu2", "space_group": "Immm", "property": "Mössbauer parameters", "of": {"nucleus": "197Au"}, "method": {"name": "r²SCAN", "program": "dft", "known_error": "Those of linear gold(I) were 11 to 38% too small, and those of square-planar gold(III) up to 1.9 mm/s off, most of all where the measured one is near zero."}, "notes": ["Spin–orbit coupling is left out, which can move the gradients at and beside Au. In our tests it moved some heavy elements' by next to nothing, and Bi's in Bi₂Se₃ by over half.", "The line was fitted to shifts from −1.47 to +2.45 mm/s, so one outside that range may be further off."], "structure": {"cell": {"a": 4.389, "b": 6.703, "c": 9.448}, "sites": [["Sr", "4i", 0, 0, 0.3008], ["Mg", "2b", 0, 0.5, 0.5], ["Au", "4g", 0, 0.2651, 0]], "relaxed_in": "r²SCAN", "starting_structure": "a calculated one from the Alexandria database"}, "values": {"sites": {"Au": {"isomer_shift_mm_per_s": null, "quadrupole_splitting_mm_per_s": 1.79, "Vzz_1e21_V_per_m2": 16.6, "asymmetry": 0.31, "Vzz_axis": "along c"}}}, "ground_state": {"method": "r²SCAN", "program": "dft", "energy_above_hull_meV_per_atom": 38, "magnetic_order": "none"}, "notes_on_the_results": {"notes": ["The parameters are for atoms at rest. Velocities are for the γ ray of 77.3 keV. The splitting has the sign of eQVzz, for the ground level's tabulated quadrupole moment Q of +547 mb (Stone, IAEA, INDC(NDS)-0833, 2021).", "At Au the isomer shift comes out as +6.40 mm/s.", "By Löwdin's projections in the DFT code, Au's d orbitals hold 9.74 electrons, and dxy + dx²−y² − (dxz + dyz)/2 − dz² is +0.02, with z along the axis of Vzz. These counts move charge from anions to cations, so they compare only between sites with like neighbours, and to about 0.03 electron. A positive imbalance makes Vzz more positive, but uneven p orbitals, which aren't counted, often outweigh it.", "The isomer shift is against a source in Pt, from the density at the nucleus by a straight line that is fitted to the measured shifts of 12 sites. It misses those by nearly a fifth of their range, so the shift isn't given as a value.", "The remaining notes are on the crystal's structure and ground state.", "Another structure of this formula, one from Alexandria in space group C2/m, lies 14 meV per atom below the crystal."]}, "run_times": {"this_property": ["r²SCAN single point with electric field gradients (5 atoms, 2,880 k-points): 50 s on 4 vCPUs (Intel Xeon).", "r²SCAN single point with electric field gradients on a coarser k-mesh as a check (5 atoms, 1,536 k-points): 43 s on 4 vCPUs (Intel Xeon).", "r²SCAN single point (5 atoms, 648 k-points): 19 s on 4 vCPUs (Intel Xeon).", "Together these used 7.5 vCPU-minutes."]}}